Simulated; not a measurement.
{"formula": "PdTeIBr", "space_group": "P-1", "property": "Bader charges", "method": {"name": "r²SCAN+rVV10, with Bader's analysis of the density", "program": "our DFT code", "known_error": "In our tests on over 100 crystals, our DFT code's and VASP's mean charges of an element differed by 0.01 e in the median, and by about 0.3 e at most, in perchlorates, where our DFT code's match a calculation with all the electrons."}, "notes": ["A Bader charge is not an oxidation state: in a salt it's usually smaller, and in an alloy it also counts how the atoms share the space.", "Our own script averages the atoms' charges, and gives any maximum of the density on a bond between two like atoms of a non-metal or metalloid to those atoms.", "The values leave out spin–orbit coupling."], "caution": "The crystal's structure or ground state is in some doubt; see the notes after the results.", "values": {"mean_charges_e": {"Pd": -0.03, "Te": 0.58, "I": -0.15, "Br": -0.39}, "mean_basin_volumes_Å3": {"Pd": 18.7, "Te": 26.1, "I": 35.7, "Br": 35.3}}, "structure": {"cell": {"a": 4.112, "b": 6.991, "c": 8.647, "alpha": 69.56, "beta": 84.43, "gamma": 86.17}, "sites": [["Pd", "2i", 0.2455, 0.2534, 0.488], ["Te", "2i", 0.3084, 0.989, 0.3373], ["I", "2i", 0.1848, 0.4699, 0.7005], ["Br", "2i", 0.3012, 0.8062, 0.9242]], "relaxed_in": "r²SCAN+rVV10", "starting_structure": "a calculated one, made by putting other elements into a structure from the Materials Project or the Crystallography Open Database and relaxing it with the learned potential PET-OMat"}, "ground_state": {"method": "r²SCAN+rVV10", "program": "our DFT code", "energy_above_hull_meV_per_atom": 7, "magnetic_order": "none"}, "notes_on_the_results": {"notes": ["The remaining notes are on the crystal's structure and ground state.", "In r²SCAN+rVV10, a gap as narrow as this crystal's is often half the real one, or less."]}, "run_times": {"this_property": ["Our DFT code, r²SCAN+rVV10 single point with Bader charges (8 atoms, 180 k-points): 8 s on 16 vCPUs (AMD EPYC)."]}}